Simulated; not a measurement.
{"formula": "La2Ni3AuGa4", "space_group": "P-4m2", "property": "electric field gradients and quadrupole couplings", "method": {"name": "r²SCAN", "program": "our DFT code", "known_error": "These runs use's own PAW data, which differ from the ground state's."}, "notes": ["The gradients are for atoms at rest. Vzz is the tensor's principal value of largest size. A coupling is the size of eQVzz/h, for the isotope's tabulated quadrupole moment Q (Stone, IAEA, INDC(NDS)-0833, 2021). A site's number counts its element's sites in the structure's order.", "Spin–orbit coupling is left out, which can move the gradients at and beside Au. In our tests it moved some heavy elements' by next to nothing, and Bi's in Bi₂Se₃ by over half."], "values": {"sites": {"La": {"Vzz_1e21_V_per_m2": 4.46, "asymmetry": 0.05, "isotope": "139La", "quadrupole_coupling_size_MHz": 22.2, "highest_NQR_line_MHz": 4.75}, "Ni1": {"Vzz_1e21_V_per_m2": 0.38, "asymmetry": 0.0, "isotope": "61Ni", "quadrupole_coupling_size_MHz": 1.51, "highest_NQR_line_MHz": 0.754}, "Ni2": {"Vzz_1e21_V_per_m2": -1.57, "asymmetry": 0.19, "isotope": "61Ni", "quadrupole_coupling_size_MHz": 6.16, "highest_NQR_line_MHz": 3.1}, "Au": {"Vzz_1e21_V_per_m2": 5.03, "asymmetry": 0.0, "Vzz_axis": "along c", "isotope": "197Au", "quadrupole_coupling_size_MHz": 66.5, "highest_NQR_line_MHz": 33.3}, "Ga1": {"Vzz_1e21_V_per_m2": -2.68, "asymmetry": 0.0, "isotope": "69Ga", "quadrupole_coupling_size_MHz": 11.1, "highest_NQR_line_MHz": 5.53}, "Ga2": {"Vzz_1e21_V_per_m2": -2.54, "asymmetry": 0.0, "isotope": "69Ga", "quadrupole_coupling_size_MHz": 10.5, "highest_NQR_line_MHz": 5.25}, "Ga3": {"Vzz_1e21_V_per_m2": -2.21, "asymmetry": 0.1, "isotope": "69Ga", "quadrupole_coupling_size_MHz": 9.15, "highest_NQR_line_MHz": 4.58}}}, "structure": {"cell": {"a": 4.259, "c": 10.036}, "sites": [["La", "2g", 0, 0.5, 0.2572], ["Ni", "1a", 0, 0, 0], ["Ni", "2g", 0, 0.5, 0.6228], ["Au", "1b", 0.5, 0.5, 0], ["Ga", "1c", 0.5, 0.5, 0.5], ["Ga", "1d", 0, 0, 0.5], ["Ga", "2g", 0, 0.5, 0.8617]], "relaxed_in": "r²SCAN", "starting_structure": "a calculated one from the Alexandria database"}, "ground_state": {"method": "r²SCAN", "program": "our DFT code", "energy_above_hull_meV_per_atom": 59, "magnetic_order": "none"}, "notes_on_the_results": {"notes": ["By Löwdin's projections in our DFT code, Au's d orbitals hold 9.54 electrons, and dxy + dx²−y² − (dxz + dyz)/2 − dz² is +0.01, with z along the axis of Vzz. These counts move charge from anions to cations, so they compare only between sites with like neighbours, and to about 0.03 electron. A positive imbalance makes Vzz more positive, but uneven p orbitals, which aren't counted, often outweigh it.", "The gradient at Au is less sure than the known error says. Those of linear gold(I) were 11 to 38% too small, and those of square-planar gold(III) up to 1.9 mm/s off, most of all where the measured one is near zero.", "The gradient at Ni1 and Ni2 is less sure than the known error says. In our repeats of gradients over 0.3 × 10²¹ V/m² that passed our other checks, our DFT code's and VASP's sizes differed by over a quarter at 17 of 48 sites of Ni, against 4% of the sites of most other elements.", "At La, Ni1, Ni2, Ga1, Ga2 and Ga3, a coarser mesh of k-points may change the gradient by up to a quarter, or by 0.04 × 10²¹ V/m² where it is small."]}, "run_times": {"this_property": ["Our DFT code, r²SCAN single point with electric field gradients (10 atoms, 2,250 k-points): 4.3 min on 4 vCPUs (Intel Xeon).", "Our DFT code, r²SCAN single point with electric field gradients on a coarser k-mesh as a check (10 atoms, 1,024 k-points): 34 s on 4 vCPUs (Intel Xeon).", "Our DFT code, r²SCAN single point (10 atoms, 486 k-points): 50 s on 4 vCPUs (AMD EPYC).", "Together these used 23 vCPU-minutes."]}}